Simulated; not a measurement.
{"material": "amorphous SiO₂/largely crystalline HfO₂ with an oxide layer of 75% Dy and 25% Ba", "family": "dipole layers between amorphous silica and largely crystalline hafnia", "design": {"dopant": "Dy", "codopant": "Ba", "share": 25}, "added_cations_1e14_per_cm2": {"Ba": 1.81, "Dy": 5.44}, "method": "Learned potentials made this structure. NEP89 quenched the two films, and PET-MAD relaxed them, and then, with every mass set to 25 u, melted the middle of the stack at 5000 K, held it at 3200 K for 4.5 ps, cooled it to 1400 K in 9 ps and then to 100 K, and relaxed it. r²SCAN in our DFT code at 500 eV (PAW, Γ point, dipole correction) then relaxed it for up to 12 steps, towards 0.12 eV/Å. Atoms tagged 0 stayed where the potentials put them, and those tagged 2 moved as one body. The undoped stacks' and crystalline oxides' values were calculated beforehand in our DFT code, with the same PAW files. A threshold shift is the vacuum step of a blank, which is the same stack with a layer of HfO₂, less this stack's. The learned potential is poor for open 4f shells, so it melted Y in place of Dy, and only the DFT relaxation tells the two apart. There Dy is trivalent, with its 4f electrons held in the core, so their levels are left out of the gap.", "check_against_measurements": "This method missed its check: for six elements, differences between mean shifts were 0.32 V off, where 0.25 was allowed and predicting no change gives 0.44. That supports a large change's direction, and not its size. The other quantities are unchecked. No measured shift was compared for Ba. Measured with Dy alone, in other stacks: about −0.25 V from a 1 nm cap, of which an unknown share reached the interface (Van Elshocht et al., Journal of Vacuum Science and Technology B 27, 209, 2009).", "limits": "There is no silicon channel, gate metal or fixed charge, and the layer was put at the interface by hand. The potentials have no explicit long-range electrostatics. PET-MAD's energies favour large dipoles more than r²SCAN's do, so it probably exaggerates differences between layers. The slab's free faces can set its gap. The melt's height is fixed by an assumed volume for each oxide, which the added thickness mostly repeats.", "note": "This is one small glass. Its step scatters from glass to glass by 0.6 to 1.2 V, depending on the layer, so only the mean of many is a prediction. A state's shares are as our DFT code divides it among the atoms, and another division would give other shares.", "caution": "Some of these results are doubtful; see the notes after them.", "zero_of_the_shifts": "The blank only adds HfO₂ to HfO₂, which should shift nothing, yet its vacuum step lies 0.26 ± 0.05 V from that of the stack with no layer, for an unknown cause. So the zero of these shifts is unsure by about that much, and those from the blank were mostly more negative than the measured ones.", "threshold_shift_of_all_cells_V": {"mean": -0.667, "standard_error": 0.075, "cells": 128, "mean_from_the_stack_with_no_layer": -0.402}, "r2SCAN": {"vacuum_step_hafnia_less_silica_eV": -0.635, "slab_gap_eV": 4.277, "highest_filled_state_shares": {"O": 0.94, "Si": 0.0, "Hf": 0.02, "Dy": 0.03, "Ba": 0.0}, "lowest_empty_state_shares": {"O": 0.6, "Si": 0.04, "Hf": 0.17, "Dy": 0.06, "Ba": 0.13}, "threshold_shift_V": -0.372, "largest_force_left_eV_per_angstrom": 0.114, "dopants": {"Ba": {"effective_coordination_number": 5.14, "oxygen_bond_angstrom": 2.704, "share_of_its_oxygens_on_Si": 0.55, "share_of_its_oxygens_on_Hf": 0.36}, "Dy": {"effective_coordination_number": 5.24, "oxygen_bond_angstrom": 2.257, "share_of_its_oxygens_on_Si": 0.43, "share_of_its_oxygens_on_Hf": 0.52}}, "Si_O_Si_bridges": 43, "oxygens_on_one_Si": 10, "O_O_bonds": 0}, "structure_from_the_learned_potentials": {"cell_angstrom": [10.5, 10.5, 29.0], "elements": "O Si O Si O O O O O O Si O Si O O O O Si O Si O O O Si O O Si O O O O Si Si Si O O Si O Si O O O O O O O Si Si Si O Si O Si Si O Si O O O O Si O Si Si O O O O O O Si O O Hf O O Hf Hf Hf Hf O Hf O O Hf O Hf Hf Hf Hf O Hf O O O Hf O O Hf Hf O O O O O O O O O O O Hf Hf O O O O O Hf O Hf Hf O Hf Hf O O O Hf O O O O O O O Hf O O O O O O O O O O O O Dy O Dy Ba Ba Dy O Dy O O Dy O Dy O", "tags": "0111001110100100101001000110011000001110001100011101000001111011111110112112122221121222211112211221122221221212112122212112111222211211111212111111111111111111111", "positions_angstrom": [[3.092, 1.121, 7.456], [0.472, 8.702, 11.471], [5.322, 5.789, 9.687], [5.88, 9.111, 10.671], [2.183, 6.984, 5.665], [3.866, 6.94, 7.706], [1.621, 2.256, 9.405], [10.482, 7.765, 10.224], [2.865, 1.136, 11.426], [9.058, 6.115, 8.374], [2.942, 10.128, 10.711], [5.565, 9.463, 7.298], [1.804, 0.98, 8.422], [0.454, 5.245, 10.124], [3.583, 2.873, 5.642], [0.832, 9.074, 6.304], [9.371, 1.633, 9.822], [8.568, 6.41, 6.864], [2.068, 10.191, 9.347], [7.041, 9.083, 7.86], [3.903, 4.361, 7.939], [10.48, 8.258, 12.912], [1.005, 6.893, 7.977], [4.42, 4.039, 6.425], [9.868, 6.897, 5.975], [5.322, 7.83, 11.469], [6.908, 1.082, 11.696], [9.535, 0.22, 5.296], [8.294, 2.97, 7.925], [0.445, 2.099, 11.864], [4.492, 9.904, 10.366], [8.001, 0.454, 5.828], [0.483, 0.132, 6.03], [3.167, 1.306, 5.851], [6.786, 10.088, 5.09], [8.024, 4.979, 6.241], [1.825, 5.287, 11.036], [7.162, 6.05, 11.508], [7.883, 4.626, 11.858], [7.524, 7.674, 7.106], [7.779, 2.079, 5.65], [0.487, 0.898, 7.477], [6.787, 8.718, 9.388], [9.115, 4.83, 12.845], [7.997, 10.326, 7.358], [5.934, 3.531, 6.632], [3.774, 6.914, 6.061], [8.148, 2.66, 9.524], [1.796, 2.303, 11.003], [2.136, 8.985, 11.555], [7.532, 3.424, 6.574], [4.555, 5.514, 12.269], [3.947, 5.738, 8.812], [5.308, 9.598, 5.701], [4.627, 8.132, 5.35], [0.841, 7.464, 6.453], [4.285, 0.281, 5.284], [6.862, 1.858, 10.207], [6.951, 9.974, 11.481], [10.29, 10.165, 11.242], [9.743, 1.157, 11.304], [4.343, 5.45, 5.597], [10.458, 6.496, 9.178], [5.581, 6.237, 11.252], [8.304, 3.994, 10.403], [6.79, 3.731, 12.632], [2.436, 3.746, 11.376], [2.835, 5.939, 9.955], [8.464, 1.312, 12.317], [1.712, 0.873, 5.219], [6.986, 7.904, 14.997], [5.653, 1.344, 12.598], [3.79, 3.098, 21.903], [6.629, 1.367, 18.516], [2.634, 1.45, 20.124], [8.99, 8.344, 23.857], [0.618, 6.72, 19.856], [10.287, 3.093, 23.486], [2.376, 8.346, 22.385], [5.039, 3.094, 23.487], [6.511, 10.094, 22.095], [4.364, 2.92, 16.401], [6.091, 1.69, 16.438], [9.039, 6.592, 21.9], [9.255, 10.157, 19.771], [8.99, 1.346, 23.857], [10.287, 6.593, 23.485], [10.288, 10.092, 23.486], [7.624, 1.343, 22.382], [3.616, 3.252, 19.764], [10.329, 8.527, 19.702], [6.504, 4.596, 18.779], [7.907, 3.068, 18.212], [9.039, 10.092, 21.9], [3.741, 8.346, 23.861], [5.03, 6.486, 16.547], [4.207, 2.97, 14.496], [3.741, 4.85, 23.861], [2.375, 4.846, 22.386], [4.058, 6.644, 19.829], [6.047, 6.575, 18.567], [0.931, 4.844, 23.908], [3.741, 1.347, 23.86], [8.991, 4.845, 23.858], [1.262, 6.595, 22.097], [10.404, 4.764, 19.504], [9.041, 3.094, 21.899], [6.184, 8.343, 23.906], [10.433, 1.393, 19.085], [6.512, 3.093, 22.097], [5.026, 8.462, 20.002], [5.038, 10.093, 23.487], [1.7, 1.066, 17.836], [7.778, 8.62, 20.254], [6.183, 1.343, 23.908], [3.4, 1.147, 16.515], [1.262, 3.094, 22.098], [1.262, 10.096, 22.097], [7.625, 4.843, 22.382], [7.969, 1.371, 20.244], [2.374, 1.345, 22.386], [6.619, 8.564, 18.687], [0.787, 10.376, 16.553], [7.624, 8.344, 22.382], [4.037, 10.256, 19.824], [2.517, 4.996, 20.221], [5.175, 3.033, 18.416], [3.79, 10.095, 21.902], [5.038, 6.593, 23.486], [6.511, 6.593, 22.095], [3.79, 6.596, 21.901], [7.812, 4.624, 20.27], [5.272, 1.267, 20.039], [0.933, 8.344, 23.909], [3.582, 5.316, 15.644], [2.575, 3.221, 17.823], [9.286, 3.186, 19.765], [4.997, 4.808, 20.093], [8.51, 7.415, 14.856], [0.933, 1.343, 23.91], [6.017, 4.728, 16.703], [6.183, 4.842, 23.908], [5.378, 10.117, 18.098], [2.386, 7.848, 20.271], [3.531, 6.821, 17.887], [5.827, 6.817, 14.587], [6.802, 9.447, 14.533], [10.344, 4.67, 15.541], [0.892, 6.799, 17.934], [1.51, 5.134, 16.716], [2.604, 9.936, 18.455], [10.296, 6.264, 13.953], [9.437, 9.913, 14.583], [7.934, 3.799, 15.132], [5.119, 10.223, 15.845], [1.508, 6.989, 15.196], [3.373, 6.758, 13.932], [1.697, 6.008, 12.459], [7.952, 10.201, 18.189], [1.995, 8.412, 16.875], [3.863, 8.361, 15.593], [4.667, 3.241, 12.538], [6.54, 8.07, 16.627]]}, "structure_after_r2SCAN": {"cell_angstrom": [10.5, 10.5, 29.0], "elements": "O Si O Si O O O O O O Si O Si O O O O Si O Si O O O Si O O Si O O O O Si Si Si O O Si O Si O O O O O O O Si Si Si O Si O Si Si O Si O O O O Si O Si Si O O O O O O Si O O Hf O O Hf Hf Hf Hf O Hf O O Hf O Hf Hf Hf Hf O Hf O O O Hf O O Hf Hf O O O O O O O O O O O Hf Hf O O O O O Hf O Hf Hf O Hf Hf O O O Hf O O O O O O O Hf O O O O O O O O O O O O Dy O Dy Ba Ba Dy O Dy O O Dy O Dy O", "tags": "0111001110100100101001000110011000001110001100011101000001111011111110112112122221121222211112211221122221221212112122212112111222211211111212111111111111111111111", "positions_angstrom": [[3.092, 1.121, 7.456], [0.536, 8.695, 11.449], [5.346, 5.788, 9.643], [5.913, 9.098, 10.661], [2.183, 6.984, 5.665], [3.866, 6.94, 7.706], [1.615, 2.248, 9.399], [10.51, 7.741, 10.229], [2.904, 1.135, 11.388], [9.058, 6.115, 8.374], [2.987, 10.122, 10.676], [5.565, 9.463, 7.298], [1.804, 0.98, 8.422], [0.465, 5.213, 10.08], [3.583, 2.873, 5.642], [0.832, 9.074, 6.304], [9.37, 1.605, 9.806], [8.568, 6.41, 6.864], [2.106, 10.182, 9.319], [7.041, 9.083, 7.86], [3.903, 4.361, 7.939], [10.574, 8.303, 12.906], [1.005, 6.893, 7.977], [4.42, 4.039, 6.425], [9.868, 6.897, 5.975], [5.334, 7.814, 11.438], [6.971, 1.038, 11.733], [9.535, 0.22, 5.296], [8.294, 2.97, 7.925], [0.468, 2.096, 11.847], [4.545, 9.928, 10.357], [8.001, 0.454, 5.828], [0.483, 0.132, 6.03], [3.167, 1.306, 5.851], [6.786, 10.088, 5.09], [8.024, 4.979, 6.241], [1.828, 5.27, 10.994], [7.205, 6.048, 11.456], [7.937, 4.63, 11.812], [7.524, 7.674, 7.106], [7.779, 2.079, 5.65], [0.487, 0.898, 7.477], [6.797, 8.69, 9.374], [9.191, 4.838, 12.763], [7.997, 10.326, 7.358], [5.934, 3.531, 6.632], [3.774, 6.914, 6.061], [8.158, 2.649, 9.525], [1.818, 2.297, 10.993], [2.205, 8.961, 11.509], [7.532, 3.424, 6.574], [4.604, 5.456, 12.183], [3.947, 5.738, 8.812], [5.308, 9.598, 5.701], [4.627, 8.132, 5.35], [0.841, 7.464, 6.453], [4.285, 0.281, 5.284], [6.879, 1.862, 10.258], [7.015, 9.945, 11.442], [10.38, 10.164, 11.175], [9.786, 1.133, 11.277], [4.343, 5.45, 5.597], [10.461, 6.484, 9.172], [5.627, 6.225, 11.208], [8.346, 4.0, 10.355], [6.861, 3.696, 12.561], [2.457, 3.743, 11.323], [2.839, 5.952, 9.94], [8.534, 1.261, 12.325], [1.712, 0.873, 5.219], [7.052, 7.959, 14.742], [5.739, 1.275, 12.68], [3.94, 3.205, 21.604], [6.745, 1.47, 18.196], [2.778, 1.548, 19.832], [9.14, 8.452, 23.559], [0.709, 6.85, 19.625], [10.437, 3.201, 23.187], [2.526, 8.453, 22.086], [5.189, 3.201, 23.189], [6.661, 10.201, 21.797], [4.432, 3.102, 16.112], [6.192, 1.819, 16.123], [9.189, 6.7, 21.601], [9.378, 10.284, 19.468], [9.14, 1.454, 23.559], [10.437, 6.7, 23.187], [10.438, 10.2, 23.188], [7.774, 1.451, 22.083], [3.756, 3.359, 19.481], [10.471, 8.676, 19.478], [6.632, 4.694, 18.499], [8.046, 3.164, 17.902], [9.189, 10.2, 21.602], [3.891, 8.454, 23.562], [5.143, 6.562, 16.319], [4.098, 2.961, 14.226], [3.891, 4.958, 23.563], [2.525, 4.954, 22.087], [4.187, 6.74, 19.547], [6.137, 6.672, 18.298], [1.081, 4.951, 23.609], [3.891, 1.454, 23.562], [9.141, 4.953, 23.56], [1.412, 6.703, 21.798], [10.554, 4.854, 19.195], [9.191, 3.201, 21.601], [6.334, 8.45, 23.607], [10.556, 1.513, 18.805], [6.662, 3.201, 21.798], [5.151, 8.566, 19.699], [5.188, 10.2, 23.188], [1.853, 1.168, 17.582], [7.906, 8.74, 19.943], [6.333, 1.451, 23.61], [3.51, 1.276, 16.281], [1.412, 3.201, 21.8], [1.412, 10.203, 21.799], [7.775, 4.951, 22.084], [8.092, 1.479, 19.938], [2.524, 1.452, 22.087], [6.738, 8.674, 18.392], [0.9, 10.463, 16.345], [7.774, 8.452, 22.084], [4.184, 10.362, 19.532], [2.653, 5.1, 19.934], [5.304, 3.136, 18.127], [3.94, 10.202, 21.603], [5.188, 6.7, 23.187], [6.661, 6.701, 21.796], [3.94, 6.704, 21.603], [7.957, 4.727, 19.967], [5.423, 1.361, 19.739], [1.083, 8.452, 23.611], [3.722, 5.276, 15.492], [2.707, 3.326, 17.579], [9.426, 3.287, 19.464], [5.136, 4.906, 19.817], [8.568, 7.444, 14.649], [1.083, 1.45, 23.611], [6.176, 4.823, 16.426], [6.333, 4.95, 23.609], [5.503, 10.229, 17.777], [2.514, 7.949, 19.976], [3.595, 6.857, 17.621], [5.874, 6.893, 14.345], [6.892, 9.506, 14.296], [10.467, 4.683, 15.45], [0.944, 6.951, 17.712], [1.622, 5.217, 16.626], [2.747, 10.032, 18.18], [10.363, 6.272, 13.898], [9.515, 9.96, 14.557], [8.124, 3.667, 15.037], [5.183, 10.37, 15.518], [1.637, 6.973, 15.068], [3.44, 6.746, 13.786], [1.713, 6.014, 12.395], [8.089, 10.308, 17.858], [2.109, 8.493, 16.663], [3.962, 8.428, 15.375], [4.748, 3.178, 12.335], [6.654, 8.125, 16.37]]}, "notes_on_the_results": {"known_limit": "Where our DFT code holds a lanthanide's 4f shell in the core, it uses pslibrary's PAW files with an added f projector. That projector was set by agreement with VASP, so a repeat in VASP isn't wholly independent. "}, "run_times": ["melt and quench of 2 cells with the learned potential PET-MAD, 64 runs (163 atoms): 2,041 to 4,757 s each on 4 vCPUs (AMD EPYC, Intel Xeon).", "r²SCAN relaxation in our DFT code, 128 runs (163 atoms): 119 to 1,450 s each on 16 vCPUs (AMD EPYC, Intel Xeon).", "HSE06 single point in our DFT code, 4 runs (163 atoms): 458 to 1,595 s each on 16 vCPUs (AMD EPYC, Intel Xeon)."]}